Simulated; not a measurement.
{"formula": "C16H20NiO10", "space_group": "P-1", "property": "magnetic ground state among collinear orders", "method": {"name": "r²SCAN+rVV10", "program": "dft", "known_error": "On insulators without a U in our tests, it told rightly whether a magnet has a net moment or is an antiferromagnet in 124 of 135, missed measured ordered moments by 0.4 μB on average, and gave an order to 9 of 22 that really have none. Its competing phases and elements may have used any of our builds. Put on one zero, their energies agreed within 0.13 meV per atom in nine of ten, but about one magnetic run in fifty ended in another state."}, "notes": ["The moments are spins alone, and a site's is that within a sphere whose radius is about 0.4 of its atom's shortest bond.", "A label such as O2 counts that element's sites, in the structure's order.", "Without a U, the gap in r²SCAN+rVV10 of a compound with moments on an open d shell can be several times too narrow."], "caution": "Some of these results are doubtful; see the notes after them.", "values": {"magnetic_order": "ferromagnetic", "kind_of_order_is_decided_in_this_method": false, "net_moment_μB_per_formula_unit": 2.0, "magnetisation_T": 0.059, "site_moments_μB": {"Ni": 1.69, "O2": 0.03}, "list_of_orders": [{"order": "spins opposed in none of the Ni–Ni pairs at 4.84 Å, all at 5.52 Å and all at 14.98 Å", "energy_meV_per_magnetic_atom": -0.8}, {"order": "spins opposed in none of the Ni–Ni pairs at 4.84 Å, all at 5.52 Å and none at 14.98 Å", "energy_meV_per_magnetic_atom": -0.8}, {"order": "spins opposed in all of the Ni–Ni pairs at 4.84 Å, none at 5.52 Å and all at 14.98 Å", "energy_meV_per_magnetic_atom": -0.8}, {"order": "spins opposed in all of the Ni–Ni pairs at 4.84 Å, none at 5.52 Å and none at 14.98 Å", "energy_meV_per_magnetic_atom": -0.8}, {"order": "parallel spins", "energy_meV_per_magnetic_atom": 0}]}, "structure": {"cell": {"a": 4.836, "b": 5.519, "c": 14.979, "alpha": 86.72, "beta": 82.6, "gamma": 85.11}, "sites": [["Ni", "1a", 0, 0, 0], ["H", "2i", 0.0593, 0.6736, 0.4024], ["H", "2i", 0.087, 0.3101, 0.302], ["H", "2i", 0.258, 0.6335, 0.944], ["H", "2i", 0.227, 0.2747, 0.7204], ["H", "2i", 0.2275, 0.3009, 0.8791], ["H", "2i", 0.2821, 0.63, 0.5026], ["H", "2i", 0.346, 0.4603, 0.2283], ["H", "2i", 0.4373, 0.7216, 1.0176], ["H", "2i", 0.4438, 0.0657, 0.876], ["H", "2i", 0.437, 0.4217, 0.3749], ["C", "2i", 0.0768, 0.161, 0.6019], ["C", "2i", 0.0856, 0.9839, 0.5377], ["C", "2i", 0.0755, 0.2662, 0.1619], ["C", "2i", 0.239, 0.1342, 0.6719], ["C", "2i", 0.2356, 0.2933, 0.2407], ["C", "2i", 0.2663, 0.7756, 0.5489], ["C", "2i", 0.4191, 0.9252, 0.6807], ["C", "2i", 0.4306, 0.7448, 0.6188], ["O", "2i", 0.1423, 0.5943, 0.8421], ["O", "2i", 0.1732, 0.1072, 0.1068], ["O", "2i", 0.2506, 0.6862, 0.0062], ["O", "2i", 0.3089, 0.1659, 0.9154], ["O", "2i", 0.4282, 0.0868, 0.2489]], "relaxed_in": "r²SCAN+rVV10", "starting_structure": "a measured one from the Crystallography Open Database"}, "ground_state": {"method": "r²SCAN+rVV10", "program": "dft", "energy_above_hull_meV_per_atom": 151}, "notes_on_the_results": {"notes": ["By their coarse meshes of k-points, the list's energies can be several meV off.", "The lowest orders that were compared lie within 1 meV per magnetic atom of each other, so in this method the crystal would order only below about 10 K, if at all, unless other pairs of spins couple more strongly.", "Its volume ends 6% smaller than in the measured structure from which it began. The calculation leaves out thermal and zero-point expansion.", "The magnetic order is undecided, since the lowest states are too close to rank with confidence. One of them has opposed spins and no net moment, and the values are for another.", "No state is clearly lower than this one, of those found from nine collinear starts. The list's distances and energies, per Ni, are from rougher runs with fewer k-points, on the structure relaxed from parallel spins. With the full k-points, and relaxed only where that promised a gain, the best other state lies 0.8 meV per Ni lower. That is so slight that parallel spins are shown by convention. The list leaves out further states, from 0.0 up.", "Removing the spin costs 2.0 eV with no atom moved, so that wasn't relaxed."]}}